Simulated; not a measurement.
{"formula": "CoMoO3(SeO3)·H2O", "space_group": "P-1", "property": "relaxed structure and formation energy", "method": {"name": "r²SCAN+U (U = 2.3 eV on Co and 2.7 eV on Mo)", "program": "dft", "known_error": "On oxides and halides with a U in our tests, it missed measured formation enthalpies by 0.03 eV per atom and volumes by 1% on average. Its competing phases and elements may have used any of our builds. Put on one zero, their energies agreed within 0.13 meV per atom in nine of ten, but about one magnetic run in fifty ended in another state."}, "notes": ["The hull is built from a list of measured and predicted phases of these elements, in the same method. Most of those were relaxed by a learned potential and then loosely by DFT, which in a few left the potential's cell as it was.", "The energies of the metals with a U, and of O₂, F₂ and Cl₂, each have a shift that is fitted to measured formation enthalpies.", "A label such as Co1 counts that element's sites, in the structure's order.", "Our list of phases has no other structure of this formula, so none was compared.", "Its gap is called direct or indirect in the zone of the magnetic cell, which is twice as large as the crystal's primitive cell and folds its bands.", "In our tests on oxides, the gap in r²SCAN with a U missed measured ones by 0.5 eV on average, and was about as often too wide as too narrow.", "r²SCAN+U can choose the wrong magnetic order, or give one to a crystal that really has none."], "caution": "Some of these results are doubtful; see the notes after them.", "values": {"formation_energy_eV_per_atom": -1.388, "energy_above_hull_meV_per_atom": 0, "band_gap_eV": 2.69, "gap_is_direct": false, "least_direct_gap_eV": 2.73, "density_g_per_cm3": 4.26, "volume_Å3_per_atom": 11.31, "magnetic_order": "antiferromagnetic", "kind_of_order_is_decided_in_this_method": true, "net_moment_μB_per_formula_unit": 0.0, "dimensions_of_bonding": 3, "is_polar": false, "nearest_neighbours_Å": {"H–O": 0.98, "Se–O": 1.67, "Mo–O": 1.72, "Co–O": 1.98}, "neighbours": {"Co1 and Co2": "6 O at 1.98 to 2.17 Å [CoO₆ octahedron, angles 83 to 97°]", "Mo": "6 O at 1.72 to 2.32 Å [MoO₆ octahedron, uneven bonds, angles 70 to 107°]", "H1 and H2": "1 O at 0.98 Å, facing 1 O at 1.66 to 1.73 Å (O–H···O 165°)", "Se": "3 O (1 at 1.67, 1 at 1.68 and 1 at 1.81 Å) [SeO₃ trigonal pyramid]", "O1 and O4": "1 Mo at 1.72 to 1.74 Å and 1 Co at 2.11 to 2.17 Å (Mo–O–Co 141 to 171°)", "O2": "2 Mo at 1.87 and 2.14 Å and 1 Co at 2.17 Å", "O3": "1 H at 1.66 Å (bonded to another atom), 1 Se at 1.67 Å and 1 Co at 2.13 Å (Se–O–Co 113°)", "O5": "1 Se at 1.68 Å and 1 Co at 2.07 Å (Se–O–Co 120°)", "O6": "1 Se at 1.81 Å and 2 Mo at 2.03 and 2.32 Å", "O7": "2 H at 0.98 Å (114° apart) and 1 Co at 1.98 Å"}, "shortest_distances_of_other_pairs_Å": {"Mo–Mo": 3.18, "Co–Mo": 3.6}, "lowest_mixture_of_other_formulas": [{"formula": "CoSeO3·2H2O", "space_group": "P2_1/c", "share_of_atoms": 0.367, "formation_energy_eV_per_atom": -1.113, "structure_is_from": "the Materials Project"}, {"formula": "MoO3", "space_group": "P2_1/c", "share_of_atoms": 0.333, "formation_energy_eV_per_atom": -1.901, "structure_is_from": "the Materials Project"}, {"formula": "Co3(SeO3)3·H2O", "space_group": "P-1", "share_of_atoms": 0.3, "formation_energy_eV_per_atom": -1.117, "structure_is_from": "the Materials Project"}], "energy_above_that_mixture_meV_per_atom": -11}, "measured": ["Measured at an unlisted temperature: a = 4.974 Å, b = 6.614 Å, c = 8.876 Å, α = 90.92°, β = 98.09° and γ = 110.39° (Zhang et al., Inorganic Chemistry, 2009; COD 4303893). The relaxed volume is 0.4% larger. In the measured cell, the relaxed fractional coordinates put every atom but H within 0.05 Å of its measured place, and every H within 0.45 Å. A measured place of H is often rough, above all where it was found with X-rays, which hardly see H and put it too near the atom that it is bonded to.", "Measured: volume 11.26 Å³/atom (293 K, diffraction)."], "structure": {"cell": {"a": 4.973, "b": 6.622, "c": 8.876, "alpha": 91.04, "beta": 97.75, "gamma": 110.07}, "sites": [["Co", "1a", 0, 0, 0], ["Co", "1h", 0.5, 0.5, 0.5], ["Mo", "2i", 0.2056, 0.9052, 0.6056], ["H", "2i", 0.3839, 0.3644, 0.1365], ["H", "2i", 0.4624, 0.7411, 0.9809], ["Se", "2i", 0.1405, 0.6885, 0.2415], ["O", "2i", 0.1459, 0.9583, 0.7864], ["O", "2i", 0.1636, 0.1897, 0.5103], ["O", "2i", 0.2153, 0.7839, 0.0735], ["O", "2i", 0.2687, 0.6619, 0.6048], ["O", "2i", 0.3341, 0.5261, 0.2776], ["O", "2i", 0.3677, 0.9145, 0.3712], ["O", "2i", 0.3571, 0.256, 0.0541]], "relaxed_in": "r²SCAN+U (U = 2.3 eV on Co and 2.7 eV on Mo)", "before_relaxation": {"source": "a measured one from the Crystallography Open Database", "space_group": "P-1", "cell": {"a": 4.974, "b": 6.614, "c": 8.876, "alpha": 90.92, "beta": 98.09, "gamma": 110.39}, "sites": [["Co", "1a", 0, 0, 0], ["Co", "1h", 0.5, 0.5, 0.5], ["Mo", "2i", 0.2065, 0.9066, 0.6048], ["H", "2i", 0.3679, 0.3099, 0.1437], ["H", "2i", 0.49, 0.7842, 0.9432], ["Se", "2i", 0.1378, 0.6874, 0.2434], ["O", "2i", 0.1499, 0.9627, 0.7842], ["O", "2i", 0.1657, 0.192, 0.5103], ["O", "2i", 0.2097, 0.7852, 0.0752], ["O", "2i", 0.2668, 0.6653, 0.6091], ["O", "2i", 0.3363, 0.5291, 0.2787], ["O", "2i", 0.3628, 0.9139, 0.3724], ["O", "2i", 0.3649, 0.2558, 0.0557]]}}, "notes_on_the_results": {"notes": ["DFT reaches this structure both by itself and after a learned potential has taken the relaxation's first steps. No distortion of lower symmetry was looked for, except any that an order of spins or orbitals brings, so the crystal may be unstable against one.", "Through its 6 O, Co1 shares corners with 2 Mo and 2 Se. Through its 6 O, Co2 shares corners with 6 Mo and 2 Se. Through its 6 O, Mo shares edges with 2 Mo, and corners with 4 Co and 2 Se. Through its 3 O, Se shares corners with 2 Co and 2 Mo.", "The formation energy is relative to Co's fitted energy, Mo's fitted energy, H₂ molecules, trigonal Se and O₂'s fitted energy.", "The MoO₃ in the mixture lies 29 meV per atom below a measured form, which is in space group Pnma (COD 9014987).", "Occupations of the d shells' natural orbitals, out of 1 for each spin, with U = 2.3 eV on Co and 2.7 eV on Mo: Co1, majority 1.00 × 2, 0.99 × 3 and minority 0.99, 0.98, 0.13, 0.08, 0.05; Co2, majority 1.00 × 2, 0.99 × 3 and minority 0.99, 0.98, 0.12, 0.09, 0.04; Mo, 0.42, 0.41, 0.39 × 2, 0.36 in both spins.", "The electrons with a U may settle in several states, and this is the lowest that a search found in this cell."]}, "run_times": {"relaxation_and_ground_state": ["The learned potential PET-OMat, first guess at the structure, which DFT may not use (24 atoms): 12 s on 4 vCPUs (Intel Xeon).", "r²SCAN+U single point, 26 runs (spin-polarised): from 9 s (24 atoms, 40 k-points) to 84 s (24 atoms, 168 k-points) on 16 vCPUs (AMD EPYC), summing to 13 min.", "r²SCAN+U single point (24 atoms, 40 k-points, light settings): 16 s on 4 vCPUs (AMD EPYC).", "r²SCAN+U search for the lowest filling of the orbitals, 2 runs (24 atoms, 12 k-points, spin-polarised, light settings): 3.5 to 3.6 min each on 4 vCPUs (AMD EPYC).", "r²SCAN+U search for the lowest filling of the orbitals (48 atoms, 8 k-points, spin-polarised, light settings): 42 s on 16 vCPUs (AMD EPYC).", "r²SCAN+U relaxation, 2 runs (24 atoms, spin-polarised, 10 steps): 28 s (24 k-points) and 45 s (40 k-points) on 16 vCPUs (AMD EPYC).", "r²SCAN+U single point with band energies, 3 runs (48 atoms, 84 k-points, spin-polarised): from 69 s (bands at 30 k-points) to 1.8 min (bands at 67 k-points) on 16 vCPUs (AMD EPYC), summing to 4.5 min.", "Together these used 5.7 vCPU-hours."]}}